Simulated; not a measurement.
{"material": "amorphous Si₀.₉B₀.₁O₁.₉₅ on SiGe", "family": "amorphous insulators on silicon, germanium and other cubic channels", "design": {"channel": "SiGe", "host": "Si", "guest": "B", "share": 0.1, "nitrogen": 0}, "what": "one periodic stack of amorphous Si₀.₉B₀.₁O₁.₉₅ and SiGe(001), with two interfaces", "formula": "B4Ge44O102Si84", "method": "A stack is periodic, with two abrupt interfaces on SiGe(001), and has no native oxide, interlayer, hydrogen or fixed charge. The insulator has just enough extra anions to take the electrons of the faces' cut bonds. The channel is an unstrained, ordered cell of eight atoms, and not a random alloy. The insulator was melted and quenched between the faces by the learned potential PET-MAD, with every mass set to 25 u, under restraints that keep the channel whole, its back bonds free of anions, the anions apart and the film unpolarised. Then r²SCAN relaxed it for up to about eight steps at one k-point, with the channel's inner planes held, and lined up the two sides by the potentials at their atoms. The insulator's edges are medians over 6 cells of the glass alone, which PET-MAD quenched and r²SCAN relaxed. They are from PBE0 with 1/ε∞ of exact exchange, in one snapshot of PET-MAD's zero-point and 300 K vibrations. The channel's edges are HSE06's at r²SCAN's lattice, with the valence edge raised as spin–orbit coupling raises r²SCAN's. The code is our DFT code, but for the channel's lattice and spin–orbit shift and the glass's ε∞, which are VASP's.", "check_against_measurements": {"summary": "This method failed its check, against internal photoemission from one group on 12 channels and photoemission from seven groups on silicon. Between channels, a change in the insulator's conduction edge over the channel's valence edge was 0.68 eV off (root mean square), where 0.5 was allowed and predicting no change gives 0.70. A change of insulator was 0.69 eV off for electrons, against 0.64, and 0.87 for holes, against 0.92. Without silica, both were about twice as far off as predicting no change. Against internal photoemission, the conduction edges of insulators other than silica lay 0.5 eV too low on silicon, on average, and 0.5 eV too high on germanium. Barriers for holes were 0.7 eV too high on average, and Al₂O₃'s and HfO₂'s on silicon 0.9 to 2.3 eV too high. Nine of the alloy channels weren't compared, SiGe among them. The channel's gap, which the barrier for electrons subtracts, is unchecked, as are the density, the permittivity and the bonds.", "properties": {}}, "caveats": ["The potential feels no long-range field, and it sets where the ions near the interface end up, and so the interface's dipole. Melting eight pairs again in r²SCAN moved their mean barriers by up to 0.7 eV, and the standard errors leave that out.", "A stack has a gap if r²SCAN gives it over 0.3 eV at its one k-point. The others are averaged in, and the mean is unsound if they are the majority.", "By our own rule, a cell is partly crystallised if its cations' strongest Bragg peak is over half a perfect crystal's. Glassy ones have 0.15 to 0.4 of it, and some lie between.", "The hybrid's gaps of these glasses can miss those of real films by about 2 eV either way. Silica's is 9.9 eV against a measured 8.9 (Afanas'ev and Stesmans, 2000)."], "this_stack": {"electron_barrier_ev": 3.849, "hole_barrier_ev": 5.291, "r2scan_gap_at_one_k_point_ev": 0.184}, "mean_of_all_stacks": {"electron_barrier_ev": 3.906, "hole_barrier_ev": 5.233, "percent_with_a_gap": 70.0}, "partly_crystallised": false, "strongest_bragg_peak_of_the_cations": 0.215, "mean_atom_of_the_channel_faces": {"bonds_to_insulator_anions": 2.0, "bonds_to_insulator_cations": 0.0, "bonds_along_the_face": 0.125, "share_with_under_four_bonds": 0.0}, "largest_force_left_ev_angstrom": 0.045, "quench_ps": 13.8, "structure_from_learned_potential": {"lattice_angstrom": [[11.106, 0.0, 0.0], [0.0, 11.106, 0.0], [0.0, 0.0, 32.233]], "sites_fractional": [["Si", 0.0139, 0.0262, 0.4308], ["Ge", 0.2456, 0.2204, 0.4334], ["Si", 0.0351, 0.4707, 0.4335], ["Ge", 0.2704, 0.7674, 0.423], ["Si", 0.4823, 0.9658, 0.4252], ["Ge", 0.7815, 0.3062, 0.4329], ["Si", 0.4988, 0.527, 0.4316], ["Ge", 0.7442, 0.6924, 0.439], ["Si", 0.142, 0.3633, 0.3855], ["Ge", 0.3881, 0.1179, 0.386], ["Si", 0.1113, 0.8769, 0.3888], ["Ge", 0.3879, 0.6316, 0.3811], ["Si", 0.6166, 0.3869, 0.3906], ["Ge", 0.8734, 0.1355, 0.3901], ["Si", 0.636, 0.8591, 0.392], ["Ge", 0.9007, 0.6103, 0.3919], ["Si", 0.0042, 0.2498, 0.3447], ["Ge", 0.2435, 0.0002, 0.3452], ["Si", 0.0004, 0.748, 0.3456], ["Ge", 0.2522, 0.5019, 0.3438], ["Si", 0.5074, 0.2532, 0.3458], ["Ge", 0.7467, 0.0003, 0.3479], ["Si", 0.5141, 0.7564, 0.3428], ["Ge", 0.7508, 0.5036, 0.3464], ["Si", 0.1223, 0.125, 0.3015], ["Ge", 0.3778, 0.375, 0.3015], ["Si", 0.1223, 0.625, 0.3015], ["Ge", 0.3778, 0.875, 0.3015], ["Si", 0.6223, 0.125, 0.3015], ["Ge", 0.8778, 0.375, 0.3015], ["Si", 0.6223, 0.625, 0.3015], ["Ge", 0.8778, 0.875, 0.3015], ["Si", 0.0027, 0.0, 0.2584], ["Ge", 0.2472, 0.25, 0.2584], ["Si", 0.0027, 0.5, 0.2584], ["Ge", 0.2472, 0.75, 0.2584], ["Si", 0.5027, 0.0, 0.2584], ["Ge", 0.7472, 0.25, 0.2584], ["Si", 0.5027, 0.5, 0.2584], ["Ge", 0.7472, 0.75, 0.2584], ["Si", 0.1223, 0.375, 0.2153], ["Ge", 0.3778, 0.125, 0.2153], ["Si", 0.1223, 0.875, 0.2153], ["Ge", 0.3778, 0.625, 0.2153], ["Si", 0.6223, 0.375, 0.2153], ["Ge", 0.8778, 0.125, 0.2153], ["Si", 0.6223, 0.875, 0.2153], ["Ge", 0.8778, 0.625, 0.2153], ["Si", 0.0027, 0.25, 0.1723], ["Ge", 0.2472, 0.0, 0.1723], ["Si", 0.0027, 0.75, 0.1723], ["Ge", 0.2472, 0.5, 0.1723], ["Si", 0.5027, 0.25, 0.1723], ["Ge", 0.7472, 0.0, 0.1723], ["Si", 0.5027, 0.75, 0.1723], ["Ge", 0.7472, 0.5, 0.1723], ["Si", 0.1223, 0.125, 0.1292], ["Ge", 0.3778, 0.375, 0.1292], ["Si", 0.1223, 0.625, 0.1292], ["Ge", 0.3778, 0.875, 0.1292], ["Si", 0.6223, 0.125, 0.1292], ["Ge", 0.8778, 0.375, 0.1292], ["Si", 0.6223, 0.625, 0.1292], ["Ge", 0.8778, 0.875, 0.1292], ["Si", 0.0023, 0.005, 0.0846], ["Ge", 0.2438, 0.2508, 0.0847], ["Si", 0.9966, 0.5051, 0.0859], ["Ge", 0.2519, 0.7493, 0.0869], ["Si", 0.5089, 0.9976, 0.0882], ["Ge", 0.7469, 0.2474, 0.0859], ["Si", 0.5051, 0.4954, 0.0867], ["Ge", 0.756, 0.7396, 0.0856], ["Si", 0.1091, 0.3771, 0.0427], ["Ge", 0.3978, 0.1368, 0.0472], ["Si", 0.1324, 0.882, 0.0447], ["Ge", 0.3903, 0.626, 0.0452], ["Si", 0.6079, 0.3583, 0.0435], ["Ge", 0.8794, 0.1335, 0.0396], ["Si", 0.6328, 0.8715, 0.0469], ["Ge", 0.8707, 0.6131, 0.0371], ["Si", 0.9518, 0.3007, 0.9974], ["Ge", 0.2932, 0.9881, 0.0038], ["Si", 0.0288, 0.7356, 0.0056], ["Ge", 0.2321, 0.5235, 0.0079], ["Si", 0.5642, 0.2208, 0.9851], ["Ge", 0.7378, 0.006, 0.0002], ["Si", 0.4952, 0.7732, 0.004], ["Ge", 0.7563, 0.4158, 0.9903], ["O", 0.7175, 0.2904, 0.6476], ["Si", 0.8492, 0.623, 0.5314], ["O", 0.3747, 0.8787, 0.4396], ["Si", 0.0584, 0.1768, 0.919], ["O", 0.3207, 0.0943, 0.6939], ["O", 0.8838, 0.5628, 0.8089], ["Si", 0.8783, 0.7079, 0.7994], ["Si", 0.3909, 0.5155, 0.5705], ["O", 0.1807, 0.5333, 0.7458], ["O", 0.3458, 0.1898, 0.5616], ["O", 0.5546, 0.3657, 0.9051], ["O", 0.5486, 0.5965, 0.8985], ["O", 0.6378, 0.9617, 0.823], ["O", 0.259, 0.0082, 0.5166], ["O", 0.5502, 0.2204, 0.599], ["O", 0.2449, 0.6963, 0.4713], ["O", 0.1228, 0.1567, 0.5578], ["O", 0.3636, 0.9354, 0.5881], ["O", 0.5945, 0.0766, 0.988], ["Si", 0.489, 0.8862, 0.5658], ["O", 0.8701, 0.3209, 0.8187], ["O", 0.993, 0.7798, 0.8191], ["O", 0.5356, 0.1641, 0.7117], ["O", 0.4054, 0.8163, 0.5299], ["O", 0.0282, 0.0408, 0.9354], ["O", 0.165, 0.1877, 0.6424], ["O", 0.7235, 0.5034, 0.9447], ["O", 0.9605, 0.6904, 0.5552], ["O", 0.3108, 0.0319, 0.9511], ["O", 0.1264, 0.4627, 0.8201], ["Si", 0.4474, 0.4011, 0.7899], ["O", 0.739, 0.0746, 0.4957], ["Si", 0.0657, 0.7531, 0.5831], ["B", 0.8699, 0.0688, 0.5902], ["O", 0.0178, 0.1487, 0.7891], ["O", 0.2722, 0.6339, 0.679], ["Si", 0.9925, 0.4118, 0.6396], ["O", 0.5149, 0.7678, 0.8096], ["O", 0.114, 0.472, 0.6569], ["O", 0.2947, 0.5549, 0.5343], ["O", 0.3149, 0.4957, 0.6128], ["O", 0.2771, 0.6406, 0.9179], ["O", 0.9565, 0.4456, 0.8767], ["Si", 0.0448, 0.7831, 0.8659], ["O", 0.479, 0.3297, 0.8314], ["O", 0.9451, 0.8592, 0.8915], ["O", 0.6388, 0.807, 0.883], ["Si", 0.4599, 0.0582, 0.6907], ["B", 0.0373, 0.9018, 0.6546], ["O", 0.7269, 0.3331, 0.4839], ["Si", 0.7895, 0.3453, 0.6864], ["O", 0.533, 0.0375, 0.4644], ["O", 0.1906, 0.4543, 0.8967], ["O", 0.1795, 0.8354, 0.8764], ["O", 0.8806, 0.7449, 0.7514], ["Si", 0.2853, 0.8919, 0.5462], ["O", 0.7545, 0.1025, 0.598], ["Si", 0.6268, 0.6709, 0.5914], ["O", 0.9876, 0.8209, 0.9676], ["Si", 0.6944, 0.2346, 0.603], ["Si", 0.9367, 0.1922, 0.8284], ["O", 0.9214, 0.3861, 0.4451], ["O", 0.896, 0.009, 0.554], ["Si", 0.3347, 0.1662, 0.9332], ["O", 0.8264, 0.6908, 0.4868], ["O", 0.5424, 0.3598, 0.7549], ["Si", 0.2919, 0.7412, 0.8817], ["O", 0.7483, 0.2721, 0.7268], ["O", 0.6096, 0.6045, 0.4519], ["Si", 0.4045, 0.679, 0.7979], ["O", 0.0172, 0.1919, 0.871], ["O", 0.5881, 0.8106, 0.5904], ["O", 0.1433, 0.6545, 0.6081], ["O", 0.3109, 0.3631, 0.779], ["O", 0.5612, 0.7472, 0.9601], ["B", 0.2527, 0.522, 0.9247], ["O", 0.7245, 0.4722, 0.8621], ["Si", 0.8068, 0.5818, 0.657], ["Si", 0.8542, 0.4516, 0.8408], ["O", 0.7516, 0.7525, 0.8169], ["O", 0.1351, 0.4948, 0.4709], ["O", 0.6877, 0.2745, 0.966], ["Si", 0.5166, 0.2608, 0.8729], ["O", 0.724, 0.6366, 0.5563], ["O", 0.8774, 0.4781, 0.526], ["Si", 0.6857, 0.0966, 0.827], ["O", 0.9599, 0.8893, 0.6879], ["O", 0.9583, 0.0103, 0.4771], ["Si", 0.6166, 0.2387, 0.7447], ["O", 0.5456, 0.2092, 0.5171], ["Si", 0.818, 0.3436, 0.5236], ["O", 0.4557, 0.3961, 0.5539], ["Si", 0.0735, 0.1915, 0.6033], ["O", 0.2506, 0.2364, 0.4888], ["Si", 0.1797, 0.0928, 0.6806], ["O", 0.9843, 0.2666, 0.9497], ["O", 0.415, 0.8044, 0.8968], ["O", 0.5009, 0.6031, 0.5824], ["O", 0.1041, 0.7397, 0.7227], ["Si", 0.5975, 0.0777, 0.5064], ["O", 0.9615, 0.1032, 0.6157], ["O", 0.9058, 0.6666, 0.6783], ["Si", 0.9386, 0.9244, 0.9365], ["O", 0.6273, 0.1694, 0.8654], ["B", 0.0724, 0.1967, 0.7547], ["O", 0.4587, 0.5448, 0.794], ["O", 0.8042, 0.9616, 0.9517], ["O", 0.1601, 0.8236, 0.5532], ["O", 0.5667, 0.9915, 0.5444], ["Si", 0.8774, 0.0814, 0.511], ["O", 0.4277, 0.2358, 0.9659], ["O", 0.7552, 0.4866, 0.6911], ["O", 0.3302, 0.7141, 0.7557], ["O", 0.1978, 0.2143, 0.9265], ["O", 0.0956, 0.3174, 0.754], ["O", 0.1418, 0.9645, 0.6604], ["O", 0.0115, 0.844, 0.6179], ["Si", 0.641, 0.4832, 0.9036], ["O", 0.7445, 0.3222, 0.5665], ["O", 0.3842, 0.4939, 0.4624], ["O", 0.3766, 0.8537, 0.9981], ["O", 0.6929, 0.645, 0.6353], ["O", 0.9332, 0.3345, 0.6777], ["Si", 0.5397, 0.7382, 0.9105], ["O", 0.0636, 0.6425, 0.8768], ["O", 0.3097, 0.6797, 0.8364], ["O", 0.1298, 0.1106, 0.4333], ["Si", 0.213, 0.5657, 0.6392], ["Si", 0.1773, 0.4188, 0.7755], ["O", 0.4045, 0.1803, 0.8895], ["O", 0.0221, 0.3275, 0.6001], ["Si", 0.2429, 0.1488, 0.5293], ["Si", 0.9632, 0.7598, 0.711], ["O", 0.5136, 0.943, 0.674], ["Si", 0.0866, 0.5024, 0.8662], ["O", 0.288, 0.4673, 0.9605], ["O", 0.9078, 0.225, 0.5178], ["Si", 0.634, 0.8211, 0.8327], ["O", 0.1026, 0.1246, 0.7219], ["O", 0.8892, 0.5058, 0.6239], ["O", 0.6414, 0.1603, 0.785], ["Si", 0.4737, 0.2543, 0.5579], ["Si", 0.2246, 0.6582, 0.7259], ["O", 0.83, 0.0943, 0.8334], ["Si", 0.265, 0.5579, 0.4852], ["O", 0.1256, 0.6352, 0.9903]]}, "structure_after_r2scan": {"lattice_angstrom": [[11.106, 0.0, 0.0], [0.0, 11.106, 0.0], [0.0, 0.0, 32.233]], "sites_fractional": [["Si", 0.0097, 0.0314, 0.4306], ["Ge", 0.2405, 0.2223, 0.4318], ["Si", 0.0264, 0.472, 0.431], ["Ge", 0.2634, 0.772, 0.4213], ["Si", 0.4787, 0.9657, 0.4246], ["Ge", 0.7743, 0.3101, 0.4315], ["Si", 0.4929, 0.5316, 0.4297], ["Ge", 0.7363, 0.6984, 0.4374], ["Si", 0.1379, 0.3644, 0.3849], ["Ge", 0.3872, 0.1208, 0.3863], ["Si", 0.1044, 0.8788, 0.3889], ["Ge", 0.3807, 0.636, 0.38], ["Si", 0.6116, 0.3888, 0.3901], ["Ge", 0.8684, 0.1389, 0.3904], ["Si", 0.6329, 0.8605, 0.3916], ["Ge", 0.8943, 0.6139, 0.3922], ["Si", 0.0021, 0.2489, 0.3443], ["Ge", 0.2423, 0.0001, 0.3455], ["Si", 0.9984, 0.7477, 0.3452], ["Ge", 0.2504, 0.5002, 0.343], ["Si", 0.5061, 0.253, 0.3451], ["Ge", 0.7468, 0.0002, 0.3474], ["Si", 0.5125, 0.7562, 0.3421], ["Ge", 0.7492, 0.5031, 0.346], ["Si", 0.1223, 0.125, 0.3015], ["Ge", 0.3778, 0.375, 0.3015], ["Si", 0.1223, 0.625, 0.3015], ["Ge", 0.3778, 0.875, 0.3015], ["Si", 0.6223, 0.125, 0.3015], ["Ge", 0.8778, 0.375, 0.3015], ["Si", 0.6223, 0.625, 0.3015], ["Ge", 0.8778, 0.875, 0.3015], ["Si", 0.0027, 0.0, 0.2584], ["Ge", 0.2472, 0.25, 0.2584], ["Si", 0.0027, 0.5, 0.2584], ["Ge", 0.2472, 0.75, 0.2584], ["Si", 0.5027, 0.0, 0.2584], ["Ge", 0.7472, 0.25, 0.2584], ["Si", 0.5027, 0.5, 0.2584], ["Ge", 0.7472, 0.75, 0.2584], ["Si", 0.1223, 0.375, 0.2153], ["Ge", 0.3778, 0.125, 0.2153], ["Si", 0.1223, 0.875, 0.2153], ["Ge", 0.3778, 0.625, 0.2153], ["Si", 0.6223, 0.375, 0.2153], ["Ge", 0.8778, 0.125, 0.2153], ["Si", 0.6223, 0.875, 0.2153], ["Ge", 0.8778, 0.625, 0.2153], ["Si", 0.0027, 0.25, 0.1723], ["Ge", 0.2472, 0.0, 0.1723], ["Si", 0.0027, 0.75, 0.1723], ["Ge", 0.2472, 0.5, 0.1723], ["Si", 0.5027, 0.25, 0.1723], ["Ge", 0.7472, 0.0, 0.1723], ["Si", 0.5027, 0.75, 0.1723], ["Ge", 0.7472, 0.5, 0.1723], ["Si", 0.1223, 0.125, 0.1292], ["Ge", 0.3778, 0.375, 0.1292], ["Si", 0.1223, 0.625, 0.1292], ["Ge", 0.3778, 0.875, 0.1292], ["Si", 0.6223, 0.125, 0.1292], ["Ge", 0.8778, 0.375, 0.1292], ["Si", 0.6223, 0.625, 0.1292], ["Ge", 0.8778, 0.875, 0.1292], ["Si", 0.0005, 0.0052, 0.0846], ["Ge", 0.2384, 0.2575, 0.0845], ["Si", 0.9929, 0.5075, 0.0853], ["Ge", 0.253, 0.7484, 0.0864], ["Si", 0.5107, 0.9967, 0.0875], ["Ge", 0.7452, 0.2473, 0.0859], ["Si", 0.5026, 0.4961, 0.086], ["Ge", 0.7557, 0.7393, 0.0853], ["Si", 0.1004, 0.3772, 0.041], ["Ge", 0.3714, 0.1161, 0.0494], ["Si", 0.1241, 0.8754, 0.0453], ["Ge", 0.3855, 0.6217, 0.0425], ["Si", 0.604, 0.3553, 0.0436], ["Ge", 0.8737, 0.1296, 0.0387], ["Si", 0.6276, 0.8652, 0.0456], ["Ge", 0.8624, 0.6094, 0.0355], ["Si", 0.9408, 0.2974, 0.9969], ["Ge", 0.2779, 0.975, 0.0013], ["Si", 0.019, 0.7331, 0.0056], ["Ge", 0.2222, 0.5229, 0.0061], ["Si", 0.5534, 0.2167, 0.9852], ["Ge", 0.728, 0.0032, 0.0002], ["Si", 0.489, 0.7704, 0.0019], ["Ge", 0.7452, 0.4089, 0.9892], ["O", 0.6985, 0.3119, 0.6466], ["Si", 0.8367, 0.6324, 0.5303], ["O", 0.3686, 0.8812, 0.4383], ["Si", 0.0439, 0.1752, 0.9181], ["O", 0.3141, 0.1001, 0.693], ["O", 0.861, 0.5635, 0.8088], ["Si", 0.8663, 0.7069, 0.7967], ["Si", 0.376, 0.5126, 0.5675], ["O", 0.1595, 0.5406, 0.7457], ["O", 0.3405, 0.1803, 0.5594], ["O", 0.5353, 0.3616, 0.9046], ["O", 0.5295, 0.5903, 0.8984], ["O", 0.6151, 0.9618, 0.8241], ["O", 0.2434, 0.0074, 0.5142], ["O", 0.5393, 0.228, 0.5981], ["O", 0.2383, 0.7, 0.4695], ["O", 0.1161, 0.162, 0.5571], ["O", 0.3484, 0.9383, 0.5861], ["O", 0.5824, 0.0729, 0.9894], ["Si", 0.476, 0.8885, 0.5658], ["O", 0.8519, 0.32, 0.8178], ["O", 0.9795, 0.7765, 0.8182], ["O", 0.5385, 0.1506, 0.7064], ["O", 0.3964, 0.8197, 0.5284], ["O", 0.014, 0.0399, 0.9348], ["O", 0.1585, 0.1963, 0.6419], ["O", 0.7057, 0.498, 0.9443], ["O", 0.9471, 0.6973, 0.5556], ["O", 0.2949, 0.026, 0.9496], ["O", 0.103, 0.4651, 0.8191], ["Si", 0.4262, 0.3952, 0.7876], ["O", 0.7332, 0.0757, 0.4952], ["Si", 0.0554, 0.7576, 0.5827], ["B", 0.8627, 0.0802, 0.5906], ["O", 0.0045, 0.1525, 0.7881], ["O", 0.268, 0.623, 0.6774], ["Si", 0.9788, 0.4131, 0.6384], ["O", 0.5033, 0.7632, 0.8058], ["O", 0.0996, 0.4742, 0.656], ["O", 0.2818, 0.5571, 0.5318], ["O", 0.2978, 0.4924, 0.6093], ["O", 0.2641, 0.6355, 0.9142], ["O", 0.9357, 0.4446, 0.8764], ["Si", 0.0307, 0.7803, 0.8651], ["O", 0.4568, 0.3274, 0.8302], ["O", 0.9336, 0.8579, 0.8912], ["O", 0.6297, 0.7918, 0.8788], ["Si", 0.4497, 0.0568, 0.6849], ["B", 0.0297, 0.911, 0.6536], ["O", 0.7178, 0.3398, 0.4823], ["Si", 0.7762, 0.3539, 0.6861], ["O", 0.5266, 0.0309, 0.4656], ["O", 0.1703, 0.4506, 0.8957], ["O", 0.1678, 0.8296, 0.8733], ["O", 0.8824, 0.7334, 0.7482], ["Si", 0.2739, 0.8924, 0.5439], ["O", 0.7498, 0.1206, 0.5993], ["Si", 0.6108, 0.669, 0.5899], ["O", 0.9752, 0.8209, 0.9681], ["Si", 0.6826, 0.2494, 0.6024], ["Si", 0.9203, 0.1918, 0.8272], ["O", 0.9169, 0.3835, 0.4443], ["O", 0.8856, 0.0195, 0.5545], ["Si", 0.3206, 0.1613, 0.9332], ["O", 0.8168, 0.7013, 0.4859], ["O", 0.5133, 0.3433, 0.7518], ["Si", 0.281, 0.7363, 0.8785], ["O", 0.7315, 0.2798, 0.7258], ["O", 0.6033, 0.6089, 0.4505], ["Si", 0.3931, 0.6739, 0.7945], ["O", 0.0001, 0.1908, 0.8701], ["O", 0.5677, 0.8069, 0.5915], ["O", 0.1316, 0.6592, 0.6085], ["O", 0.2871, 0.3651, 0.7781], ["O", 0.5539, 0.7486, 0.9573], ["B", 0.2375, 0.5183, 0.9225], ["O", 0.704, 0.4677, 0.8613], ["Si", 0.7948, 0.5866, 0.6553], ["Si", 0.8344, 0.4505, 0.8402], ["O", 0.7401, 0.7654, 0.809], ["O", 0.127, 0.4989, 0.468], ["O", 0.6734, 0.2689, 0.9638], ["Si", 0.4992, 0.2593, 0.8714], ["O", 0.7105, 0.6458, 0.5547], ["O", 0.8648, 0.4879, 0.5243], ["Si", 0.6696, 0.0948, 0.825], ["O", 0.9515, 0.8977, 0.6868], ["O", 0.957, 0.0241, 0.4778], ["Si", 0.6021, 0.2323, 0.7417], ["O", 0.5415, 0.2075, 0.5167], ["Si", 0.8058, 0.3531, 0.5225], ["O", 0.4359, 0.3921, 0.5499], ["Si", 0.0674, 0.1968, 0.6026], ["O", 0.2426, 0.2374, 0.4875], ["Si", 0.1726, 0.1008, 0.6801], ["O", 0.9718, 0.2669, 0.9487], ["O", 0.4042, 0.8001, 0.8936], ["O", 0.4889, 0.5961, 0.5797], ["O", 0.0987, 0.7423, 0.7144], ["Si", 0.5921, 0.0749, 0.5067], ["O", 0.9569, 0.1082, 0.6161], ["O", 0.8907, 0.6822, 0.672], ["Si", 0.9259, 0.9222, 0.9364], ["O", 0.6129, 0.1733, 0.8622], ["B", 0.0578, 0.2026, 0.7538], ["O", 0.4458, 0.5389, 0.7895], ["O", 0.7909, 0.9607, 0.9508], ["O", 0.1503, 0.8214, 0.5513], ["O", 0.5616, 0.9904, 0.5456], ["Si", 0.8702, 0.0905, 0.5111], ["O", 0.4131, 0.2254, 0.9678], ["O", 0.7538, 0.497, 0.6928], ["O", 0.3193, 0.7124, 0.7526], ["O", 0.1844, 0.2102, 0.9252], ["O", 0.072, 0.3247, 0.7523], ["O", 0.1339, 0.9736, 0.6598], ["O", 0.0063, 0.8537, 0.6167], ["Si", 0.6229, 0.4783, 0.9034], ["O", 0.7296, 0.3359, 0.5653], ["O", 0.3778, 0.4982, 0.4607], ["O", 0.3695, 0.848, 0.9942], ["O", 0.675, 0.6375, 0.6337], ["O", 0.9181, 0.3337, 0.6757], ["Si", 0.528, 0.7333, 0.9081], ["O", 0.0437, 0.6403, 0.8772], ["O", 0.2995, 0.6741, 0.8333], ["O", 0.1334, 0.1042, 0.4316], ["Si", 0.201, 0.5641, 0.6374], ["Si", 0.1548, 0.424, 0.7745], ["O", 0.3922, 0.1755, 0.8899], ["O", 0.012, 0.3312, 0.5987], ["Si", 0.2336, 0.1481, 0.5275], ["Si", 0.9554, 0.7636, 0.7068], ["O", 0.4913, 0.9437, 0.6632], ["Si", 0.066, 0.5009, 0.8659], ["O", 0.2761, 0.4655, 0.9582], ["O", 0.8957, 0.2344, 0.5187], ["Si", 0.6206, 0.8189, 0.8293], ["O", 0.0965, 0.1317, 0.7216], ["O", 0.8759, 0.507, 0.6229], ["O", 0.628, 0.1531, 0.7818], ["Si", 0.4639, 0.2528, 0.556], ["Si", 0.214, 0.6569, 0.7228], ["O", 0.8142, 0.0919, 0.8308], ["Si", 0.2567, 0.5611, 0.4825], ["O", 0.1186, 0.6372, 0.9883]]}, "definitions": "The barrier for holes is the channel's valence edge less the insulator's, and that for electrons is the insulator's conduction edge less the channel's. By our own rule, the glass's valence edge passes over one filled level for every 20 anions, which in oxides usually puts it 0.2 to 0.7 eV under the highest, and with nitrogen can put it further. Its conduction edge passes over up to as many empty levels that are spread over fewer than ten atoms.", "run_times": ["r²SCAN and HSE06 on the channel's crystal in our DFT code (8 atoms): 40 s on 16 vCPUs (AMD EPYC).", "melt, quench and vibrations of the glass with PET-MAD, 6 runs (118 atoms): 2,269 to 2,342 s each on 4 vCPUs (AMD EPYC).", "r²SCAN relaxation of the glass in our DFT code, 6 runs (118 atoms): 123 to 298 s each on 16 vCPUs (AMD EPYC).", "levels of the glass in our DFT code, once with HSE06 and twice with dielectric-dependent PBE0, 6 runs (118 atoms): 240 to 403 s each on 16 vCPUs (AMD EPYC, Intel Xeon).", "melt and quench of the insulator on the channel with PET-MAD, 10 runs (234 atoms): 546 to 1,451 s each on 16 vCPUs (AMD EPYC, Intel Xeon).", "r²SCAN relaxation of the stack in our DFT code, 10 runs (234 atoms): 187 to 462 s each on 16 vCPUs (AMD EPYC, Intel Xeon)."]}